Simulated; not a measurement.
{"fragment": "SiH2CH3", "formula": "SiCH5", "covered_by": "CH3*, 6 in the cell, or 3.8 a nm²", "face": "PtSi(011)", "about": "Part of a network of reactions for the thermal atomic layer deposition of PtSi on itself. The slab was cut from the crystal at rev-vdW-DF2's lattice (a = 5.657, b = 3.626, c = 5.967 Å), and is 8.2 Å thick, with its lowest 50% of atoms held and Si outermost. In rev-vdW-DF2 it had the lowest surface energy of 37 endings of 9 low-index faces that aren't polar, each in its smallest cell, at chemical potentials midway between those of the film's equilibria with its two neighbouring solids. In rev-vdW-DF2's tests of this slab with Cl, CO and an adatom, a finer k-mesh than the energies' moved an energy of adsorption by up to 0.02 eV (1.4%), and more held layers by 0.11 eV (9.7%), where the percentages are of those energies' mean size.", "method": "Plane-wave PAW DFT in our DFT code. rev-vdW-DF2 made the structures and vibrations, from starts that learned potentials proposed, and r²SCAN+rVV10, optB88-vdW and RPBE are single points on those structures. optB88-vdW is close kin to rev-vdW-DF2, so their agreement shows little. RPBE has no dispersion, so it binds large fragments too weakly, to the slab and to each other. A star marks what is adsorbed. Energies are electronic, with no zero-point energy unless they say so. PET-MAD ran with D3 dispersion. The slab is Pt48Si48, with its lowest 48 atoms held, in a cell of 1.58 nm² by 25 Å, with a dipole correction. Its k-mesh is 2×2 shifted for structures and 2×2 shifted for energies, which are extrapolated from a Gaussian smearing of 0.2 eV. Each energy had a search for lower electronic states. rev-vdW-DF2's also tested for a magnet, and the other methods have spin only where it found one. In a bond or a structure the slab's atoms are marked (s) and the layer's (l), and z is from the slab's highest atom under the layer alone. Atoms count as bonded within 1.22 times the sum of their covalent radii plus 0.1 Å, and hollows of different stacking aren't told apart. Wavenumbers are with the slab held still, so by the reduced mass the stretch of a bond to one of its atoms is too low, by up to about half where that atom is much the lighter. The layer is held still too, so the stretch of a heavy atom's bond to one of its light atoms can be several times too low. The layer's copies are spectators, and whatever the equation names is added to them. Every structure has that same count, which stay whole on the slab but are arranged anew, and its energy is taken against the layer alone, as its own search arranged it, which needn't be the lowest way. What is added can squeeze the spectators into the rest of a small cell, which can cost more than on a wide face at this coverage. Only a metal atom that is added, bare or in a complex, may bond to spectators, and not if one of its ligands is their like. Any other bond to one counts as another species, and so as another step. Whether such a layer would form, or last at a process's temperature, isn't tested here.", "the_layer_alone_in_rev-vdW-DF2": {"copies_by_their_bonds": {"C to 1 Si": 6}}, "known_errors": ["Against 9 binding energies of H, O and small molecules on Ru, Rh and Ir, derived from measurements, the mean absolute error was 0.33 eV (29% of the mean size) in rev-vdW-DF2, 0.49 (43%) in r²SCAN+rVV10, 0.33 (29%) in optB88-vdW and 0.29 (25%) in RPBE. In rev-vdW-DF2, all of them were too strong. RPBE's error is mostly that of NH₃ and two alkanes, which it binds too weakly or not at all. In rev-vdW-DF2, 7 differences between them of over 0.2 eV (0.61 on average) were 25% off, and 100% had the right sign. So rev-vdW-DF2 missed our pass mark (0.2 eV and 25%, with differences under 50% off and 85% right in sign). Trends between faces are barely tested. No measured case had a halogen, a precursor or a large ligand, or was on Mo or a compound.", "That check is of clean faces. Among spectators only two values were checked, water's binding among O on Ru and CO's barrier to burning among O on Rh (with 0.44 of a layer, against the measured 0.5), and the mean absolute error was 0.18 eV (20% of the mean size) in rev-vdW-DF2, 0.33 (37%) in r²SCAN+rVV10, 0.18 (21%) in optB88-vdW and 0.27 (30%) in RPBE. These are too few for a pass.", "A lower arrangement may exist. A fragment that is no step's reactant has seldom had such a start.", "Of 161 random states and tops on covered faces, a search twice as long from another seed found one lower by over 0.1 eV for 29 (18%), by 1.12 eV at most, and only a higher one for 25. It found one for 1 of the 2 that had none.", "In 14 random cases with no spin in the narrower cells, VASP's r²SCAN+rVV10 gave the saddles' heights over their two ends within 0.008 eV of this program's on average (1.0% of their mean size), and 0.04 eV at worst."], "search": "The learned potential PET-MAD relaxed 64 starts, and then 32 changes to the lowest. Some were set aside, as a spectator rose out of contact with the slab (6 starts). Another learned potential relaxed the lowest again. DFT relaxed 4 of the proposed structures.", "reaction": "CH4(g) + SiH4(g) → SiH2CH3* + 1.5 H2(g)", "its_energy_eV": {"covered": {"rev-vdW-DF2": -0.72, "r²SCAN+rVV10": -0.85, "optB88-vdW": -0.77, "RPBE": 0.0, "range": "0.85 eV, 145% of their mean size (0.13 eV without RPBE)", "signs": "too near zero to tell"}, "clean": {"rev-vdW-DF2": -0.77, "r²SCAN+rVV10": -0.92, "optB88-vdW": -0.8, "RPBE": -0.23}}, "rise_from_the_clean_face_eV": {"rev-vdW-DF2": 0.05, "r²SCAN+rVV10": 0.07, "optB88-vdW": 0.03, "RPBE": 0.23, "range": "0.20 eV, of values near zero (0.04 eV without RPBE)", "signs": "too near zero to tell"}, "in_rev-vdW-DF2": {"bonded": "Si to 1 Si", "bonded_on_the_clean_face": "Si to 1 Si", "bonds_to_the_slab_Å": {"Si5–Si(s)": [2.35]}, "own_bonds_Å": {"C1–H2": 1.1, "C1–H3": 1.1, "C1–H4": 1.1, "C1–Si5": 1.88, "Si5–H6": 1.5, "Si5–H7": 1.5}, "bader_charge_e": 0.12, "bader_charges_e": {"C1": -0.72, "H2": 0.02, "H3": 0.01, "H4": 0.02, "Si5": 2.1, "H6": -0.65, "H7": -0.66}, "work_function_eV": {"the_layer_alone": 4.23, "with_it": 4.2}, "wavenumbers_cm-1": "57 76 103 148 158 284 432 585 650 690 838 864 905 1230 1396 1399 2110 2116 2935 3013 3021", "to_the_nearest_spectators_Å": ["H7–H(l) 2.22", "H2–H(l) 2.61", "H4–H(l) 2.65"], "structure_Å": "C1 0.00 0.00 2.57; H2 -0.77 -0.73 2.29; H3 -0.12 0.26 3.63; H4 -0.16 0.90 1.96; Si5 1.72 -0.69 2.24; H6 2.77 0.32 2.60; H7 1.95 -1.90 3.09; Si(s) 2.07 -1.22 -0.03; H(l) 1.64 -3.94 2.27; H(l) -2.66 -2.50 1.94; H(l) -0.65 3.48 2.32"}, "run_times": ["a search for a fragment's layers with the learned potential PET-MAD (176 atoms): 6,573 s on 16 vCPUs (AMD EPYC).", "anneals by molecular dynamics, and relaxations with a learned potential, and not DFT (120 atoms): 118 s on one shared H100.", "relaxations with a learned potential, and not DFT, 2 runs (120 to 127 atoms): 1 to 2 s each on one shared H100.", "rev-vdW-DF2 relaxation of a slab in our DFT code, 8 runs (120 to 127 atoms): 216 to 441 s each on 16 vCPUs (AMD EPYC, Intel Xeon).", "rev-vdW-DF2 single point on a slab in our DFT code, with a search for lower electronic states, 3 runs (120 to 127 atoms): 105 to 474 s each on 16 vCPUs (AMD EPYC, Intel Xeon).", "a search for a fragment's poses with the learned potential PET-MAD (103 atoms): 236 s on 16 vCPUs (Intel Xeon).", "a search for a fragment's poses among spectators with the learned potential PET-MAD (127 atoms): 588 s on 16 vCPUs (Intel Xeon).", "r²SCAN+rVV10 single point on a slab in our DFT code, with a search for lower electronic states, 2 runs (120 to 127 atoms): 239 to 305 s each on 16 vCPUs (AMD EPYC, Intel Xeon).", "optB88-vdW single point on a slab in our DFT code, with a search for lower electronic states, 2 runs (120 to 127 atoms): 60 to 70 s each on 16 vCPUs (AMD EPYC).", "RPBE single point on a slab in our DFT code, with a search for lower electronic states, 2 runs (120 to 127 atoms): 30 to 45 s each on 16 vCPUs (AMD EPYC).", "rev-vdW-DF2 force constants of an adsorbate by finite differences in our DFT code, 2 runs (127 atoms): 258 to 772 s each on 16 vCPUs (AMD EPYC, Intel Xeon)."]}